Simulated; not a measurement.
{"formula": "YBiCr2O8", "space_group": "F222", "property": "orbital make-up of the electronic states", "method": {"name": "r²SCAN+U (U = 1 eV on Cr), with Löwdin's projections of the states", "program": "our DFT code", "known_error": "In our tests on eleven compounds of Cr to Ni, VASP's U, which acts on other orbitals than our DFT code's, gave the d states 1 to 9 points more of the valence edge, in one made the lowest empty state another band's, and moved the d states' centre up by up to 0.4 eV and the anion's p down by up to 0.6 in the five where those were compared, while another choice of orbitals often changes a share by 10 to 60% of itself."}, "notes": ["Our DFT code projects the states on free atoms' orbitals, made orthogonal by Löwdin's method, and our own script averages over energy, so counts and shares are approximate.", "A shell's centre is the mean energy of the middle 80% of its filled states, over all its element's atoms, and its marks are the means around their 10% and 90% points. Its count includes its share of the bonds, so a formally empty shell has one too.", "What a shell has below the lowest energy that is counted, as in the 2s bands of N, O and F, is left out, so its count can be short.", "Energies are from the valence-band top, and states are counted down to −12 eV, or −17 for Bi 6s. A shell may have gaps between its marks, so its centre is a mean and needn't be a level. Weight in a distant band can pull a mark far out, and the centre too.", "The U lowers the filled states of the shell that it acts on and raises the empty ones, so these figures depend on its size.", "The shares of the highest filled and the lowest empty state are means over any states that are degenerate with them. Those within 0.3 eV can differ, since a flatter band nearby can outweigh that state.", "The rest of the states lies in shells that aren't named, such as most elements' outer s, or in no orbital, as between the atoms. Most metals' empty p shells aren't projected on, so their neighbours' counts and shares take in part of that weight.", "The d shell of Y is wide enough to take in part of the neighbours' states, so its weight in the filled states can be too high.", "These states are calculated without spin–orbit coupling, which would split Bi 6p.", "The remaining notes are on the crystal's structure and ground state.", "r²SCAN+U can choose the wrong magnetic order, or give one to a crystal that really has none.", "With a U, an order of the d orbitals can distort a crystal far more than it really does."], "caution": "The crystal's structure or ground state is in some doubt; see the notes after the results.", "structure": {"cell": {"a": 6.331, "b": 10.078, "c": 10.277}, "sites": [["Y", "4a", 0, 0, 0], ["Bi", "4c", 0.25, 0.25, 0.25], ["Cr", "4b", 0, 0, 0.5], ["Cr", "4d", 0.25, 0.25, 0.75], ["O", "16k", 0.081, 0.1597, 0.8431], ["O", "16k", 0.1753, 0.093, 0.4147]], "relaxed_in": "r²SCAN+U (U = 1 eV on Cr)", "starting_structure": "a calculated one, made by putting other elements into a structure from the Materials Project or the Crystallography Open Database and relaxing it with the learned potential PET-OMat"}, "values": {"filled_shells": {"Y 4d": {"electrons_per_atom": 1.1, "centre_eV": -4.82, "lower_mark_eV": -6.5, "upper_mark_eV": -2.9}, "Bi 6s": {"electrons_per_atom": 1.8, "centre_eV": -9.18, "lower_mark_eV": -11.0, "upper_mark_eV": -2.4}, "Bi 6p": {"electrons_per_atom": 1.1, "centre_eV": -5.87, "lower_mark_eV": -6.8, "upper_mark_eV": -2.7}, "Cr 3d": {"electrons_per_atom": 3.9, "centre_eV": -5.08, "lower_mark_eV": -6.6, "upper_mark_eV": -1.4}, "O 2p": {"electrons_per_atom": 4.8, "centre_eV": -4.32, "lower_mark_eV": -6.3, "upper_mark_eV": -2.6}}, "shares_within_0.3_eV_of_the_valence_band_top_percent": {"O 2p": 46, "Cr 3d": 44, "Y 4d": 2, "Bi 6s": 2, "Bi 6p": 1, "the rest": 5}, "shares_within_0.3_eV_of_the_conduction_band_bottom_percent": {"Cr 3d": 53, "O 2p": 39, "Y 4d": 2, "Bi 6p": 2, "the rest": 4}, "shares_of_the_highest_filled_state_percent": {"O 2p": 53, "Cr 3d": 40, "Bi 6s": 2, "Y 4d": 1, "the rest": 4}, "shares_of_the_lowest_empty_state_percent": {"Cr 3d": 54, "O 2p": 36, "Y 4d": 4, "Bi 6p": 2, "the rest": 3}, "other_spins_edge_below_the_valence_band_top_eV": 1.89, "other_spins_edge_above_the_conduction_band_bottom_eV": 0.81, "top_and_bottom_have_opposite_spins": false}, "ground_state": {"method": "r²SCAN+U", "program": "our DFT code", "energy_above_hull_meV_per_atom": 48, "magnetic_order": "ferromagnetic"}, "notes_on_the_results": {"notes": ["The remaining notes are on the crystal's structure and ground state.", "The crystal's relaxation began in space group I-4m2 with 12 atoms in the primitive cell, and didn't keep that symmetry.", "The electrons with a U may settle in several states, and this is the lowest that a search found in this cell.", "In our tests on oxides of tetravalent or pentavalent Cr, so narrow a gap in r²SCAN with a U was typically a quarter of HSE06's. So it may be several times too narrow, though the only one that we could set against measurement was too wide."]}, "run_times": {"this_property": ["Our DFT code, r²SCAN+U single point with density of states (12 atoms, 6×6×6 k-mesh, 12×12×12 k-mesh for the density of states, spin-polarised): 75 s on 16 vCPUs (AMD EPYC)."]}}